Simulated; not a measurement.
{"formula": "LaAgOS", "space_group": "P4/nmm", "property": "surface energy and band edges", "of": {"face": "(1 0 2)", "termination": "AgO, with S at 0.35 Å beneath it as cut"}, "method": {"name": "r²SCAN on a slab, with HSE06 for the band edges that are marked so", "program": "dft", "known_error": "In our tests on ten faces, ionisation energies were on average 0.4 eV off in HSE06 and 0.8 in r²SCAN, and up to 1.1 and 1.7 too low (MgO), and seven faces' affinities 0.3 and 0.4 eV off on average, and up to 0.9 and 1.2; the surface energy is untested."}, "notes": ["The band edges are the crystal's own, and leave out the face's states in the gap.", "The cut breaks 8.1 La–S (3.28 Å), 4.0 Ag–Ag (2.88 Å), 4.0 Ag–S (2.68 Å) and 4.0 La–O (2.38 Å) bonds per nm², for the two new faces together.", "The Ag–Ag pairs were taken for bonds by their distances alone. Here those atoms are at most weakly bonded to each other, so those pairs are better read as contacts.", "The slab is bare and stoichiometric. A learned potential (PET-OMat) chose its cut and starting positions, from which r²SCAN relaxed it, with its middle held. A reconstruction may have been missed.", "The remaining notes are on the crystal's structure and ground state.", "r²SCAN puts Cu's and Ag's filled d levels too high, so such a compound's gap is typically 0.6 to 1.1 eV too narrow, and can close."], "structure": {"origin_choice": 2, "cell": {"a": 4.069, "c": 9.1}, "sites": [["Ag", "2a", 0.75, 0.25, 0], ["La", "2c", 0.25, 0.25, 0.3646], ["O", "2b", 0.75, 0.25, 0.5], ["S", "2c", 0.25, 0.25, 0.8081]], "relaxed_in": "r²SCAN", "starting_structure": "a measured one from the Crystallography Open Database", "slab": {"atoms": 48, "thickness_A": 18.2, "surface_cell": {"a": 4.07, "b": 12.21, "gamma": 90.0}}}, "values": {"surface_energy_J_per_m2": 0.68, "ionisation_energy_eV": 4.79, "electron_affinity_eV": 3.01, "ionisation_energy_hse06_eV": 5.17, "electron_affinity_hse06_eV": 2.8, "gap_at_face_eV": 1.33, "filled_surface_states_above_valence_top_eV": 0.44, "tensile_surface_stress_averaged_over_directions_N_per_m": 1.0, "outer_atoms_move_out_from_slab_middle_A": {"Ag": -0.38, "O": -0.06}}, "ground_state": {"method": "r²SCAN", "program": "dft", "energy_above_hull_meV_per_atom": 0, "magnetic_order": "none"}, "run_times": {"this_property": ["The learned potential PET-OMat, first guess at the structure, which DFT may not use (8 atoms): 9 s on 4 vCPUs (AMD EPYC).", "The learned potential PET-OMat, screening and relaxations of candidate slabs, 3 runs (at most 128 atoms): from 27 s (1 face) to 3.9 min (12 faces) on 16 vCPUs (Intel Xeon), summing to 6.3 min.", "r²SCAN relaxation in a fixed cell, 8 runs (cell with vacuum): from 19 s (48 atoms, 9 k-points, 2 steps) to 41 s (40 atoms, 8 k-points, 8 steps) on 16 vCPUs (AMD EPYC), summing to 3.8 min.", "r²SCAN single point, 11 runs: from 11 s (16 atoms, 48 k-points) to 70 s (32 atoms, 16 k-points, cell with vacuum) on 4 vCPUs (AMD EPYC), summing to 5.8 min.", "r²SCAN single point, 4 runs (cell with vacuum): from 16 s (40 atoms, 15 k-points) to 31 s (48 atoms, 10 k-points) on 16 vCPUs (AMD EPYC), summing to 96 s.", "r²SCAN single point with band energies, 4 runs (cell with vacuum): from 41 s (40 atoms, 15 k-points, bands at 21 k-points) to 70 s (48 atoms, 16 k-points, bands at 28 k-points) on 16 vCPUs (AMD EPYC), summing to 3.5 min.", "r²SCAN single point with band energies, 2 runs (8 atoms, bands at 1 k-point): 7 s (64 k-points) and 7 s (75 k-points) on 4 vCPUs (AMD EPYC).", "HSE06 single point (8 atoms, 64 k-points): 12 s on 16 vCPUs (AMD EPYC).", "HSE06 single point, 4 runs (cell with vacuum): from 5.1 min (32 atoms, 3 k-points) to 7.2 min (32 atoms, 9 k-points) on 16 vCPUs (AMD EPYC), summing to 26 min.", "Together these used 11 vCPU-hours.", "These runs were for 4 cuts of its faces together."]}}